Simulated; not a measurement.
{"formula": "HfCoSb", "space_group": "F-43m", "property": "point defect", "of": {"defect": "interstitial H"}, "method": {"name": "HSE06 supercell at one k-point, with the atoms held where r²SCAN left them after a search in PBEsol, and corrected for its size", "program": "VASP 6.6.1, with our DFT code for the band gap and the permittivities, and pydefect 0.10.1 for the correction", "known_error": "Hydrogen's levels were 0.09 eV from measured ones on average in eight semiconductors."}, "notes": ["Charges from +1 to −1 were calculated, in a supercell of 48 atoms whose images lie 10.4 Å apart. There, at one mean-value k-point, away from Γ, VASP relaxed ten defect structures with PBEsol, and then, with r²SCAN, the best at each charge that the defect held. A relaxation stops, often at its first step in the second functional, once it is predicted to gain under 4 meV more in the first or 8 meV in the second, and that gain is counted. One that runs out of steps may have up to 50 meV left. The size correction (after Kumagai and Oba) uses a static permittivity of 24.", "Only its likeliest places were calculated, so a lower one may have been missed. Only the nearest neighbours are listed, so longer bonds may be left out.", "HSE06 may make the gap of a non-magnetic compound of Co far too wide, as it does pyrite's by over 1 eV, so levels may lie nearer one edge or both than is given.", "The remaining notes are on the crystal's structure and ground state.", "The gap in r²SCAN is typically 20 to 30% too narrow, by our tests."], "caution": "Some of these results are doubtful; see the notes after them.", "structure": {"cell": {"a": 6.028}, "sites": [["Hf", "4a", 0, 0, 0], ["Co", "4c", 0.25, 0.25, 0.25], ["Sb", "4b", 0.5, 0.5, 0.5]], "relaxed_in": "r²SCAN", "starting_structure": "a calculated one from the Open Quantum Materials Database"}, "values": {"host_band_gap_eV": 1.48}, "ground_state": {"method": "r²SCAN", "program": "our DFT code", "energy_above_hull_meV_per_atom": 0, "magnetic_order": "none"}, "notes_on_the_results": {"notes": ["VASP then ran HSE06 on two of the defect's structures and on the perfect cell, with the atoms held. Those are the states that were stable in r²SCAN or might become so, and the hybrid hasn't tested any other charge. The valence-band top is the perfect cell's highest level, moved by r²SCAN's step from its k-point to the true top, and the gap of 1.5 eV is HSE06's by our DFT code. These values leave out spin–orbit coupling, which narrows the ground state's gap by 0.03 eV.", "In a hybrid, at least one of this crystal's defects came out stable throughout the gap with its spin spread over many atoms. So the host's own atoms probably take moments in any cell that has spin, which then lies far too low beside those that were run without it. No charge or level here is settled.", "As the Fermi level rises through the gap, the defect's charge seems to go from +1 to −1. (+1/−1) isn't settled, and came out 1.37 eV above the valence-band top and 0.10 eV below the conduction-band bottom. It takes more than one electron at once, but there the charge 0 lies 0.07 eV higher by a hydrogen-like estimate, so near that a negative U isn't shown.", "Counting from the valence-band top, the study from r²SCAN's energies, in the same gap, has (+1/−1) at 1.20 eV.", "At a charge of +1, it has 1 Co at 1.47 Å. At a charge of −1, it has 4 Hf at 2.39 to 2.49 Å and 4 Sb at 2.67 to 2.72 Å."]}, "run_times": {"this_property": ["Our DFT code, r²SCAN single point (3 atoms, 6×6×6 k-mesh): 4 s on 4 vCPUs (Intel Xeon).", "Our DFT code, HSE06 single point with band energies (3 atoms, 7×7×7 k-mesh, bands at 4 k-points): 31 s on 16 vCPUs (Intel Xeon).", "Our DFT code, r²SCAN single point with band energies (3 atoms, 7×7×7 k-mesh, bands at 4 k-points): 3 s on 4 vCPUs (Intel Xeon).", "Our DFT code, r²SCAN DFPT Γ-point phonons, permittivity and Born charges with their ground state (3 atoms, 7×7×7 k-mesh, further k-points of its own for the field's response): 13 s on 4 vCPUs (AMD EPYC).", "pydefect, finite-size charge corrections, 12 runs: 1 to 4 s each on 4 vCPUs, summing to 24 s.", "Its runs, timed or not, include those on the perfect crystal, and the semilocal search for the defect's structures."]}}